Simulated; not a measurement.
{"formula": "Co21Ge2B6", "space_group": "Fm-3m", "property": "Bader charges", "method": {"name": "r²SCAN, with Bader's analysis of the density", "program": "our DFT code", "known_error": "In our tests on over 100 crystals, our DFT code's and VASP's mean charges of an element differed by 0.01 e in the median, and by about 0.3 e at most, in perchlorates, where our DFT code's match a calculation with all the electrons."}, "notes": ["Sites are numbered by element in the order of the structure's list, and are given only where an element's atoms differ by 0.05 e or more.", "A Bader charge is not an oxidation state: in a salt it's usually smaller, and in an alloy it also counts how the atoms share the space.", "Our own script averages the atoms' charges, and gives any maximum of the density on a bond between two like atoms of a non-metal or metalloid to those atoms.", "Electrons between the atoms, as in an electride, count as an atom's unless the density has a maximum there.", "The remaining notes are on the crystal's structure and ground state.", "r²SCAN puts the magnetic metals Cr, Fe and Co too low in energy beside many of their compounds, so one that has been made can seem unstable, most of all where that element is among its competing phases.", "r²SCAN can give a metal moments that are too large, or that the real one lacks, and can choose the wrong order."], "structure": {"cell": {"a": 10.384}, "sites": [["Co", "4a", 0, 0, 0], ["Co", "32f", 0.3802, 0.3802, 0.3802], ["Co", "48h", 0, 0.1698, 0.1698], ["Ge", "8c", 0.25, 0.25, 0.25], ["B", "24e", 0.2788, 0, 0]], "relaxed_in": "r²SCAN", "starting_structure": "a calculated one from the Materials Project"}, "values": {"mean_charges_e": {"Co": 0.1, "Ge": 0.28, "B": -0.45}, "charges_of_unlike_sites_e": {"Co1": 0.26, "Co2": 0.03, "Co3": 0.14}, "mean_basin_volumes_Å3": {"Co": 10.0, "Ge": 12.9, "B": 7.3}}, "ground_state": {"method": "r²SCAN", "program": "our DFT code", "energy_above_hull_meV_per_atom": 27, "magnetic_order": "ferromagnetic"}, "run_times": {"this_property": ["Our DFT code, r²SCAN single point with Bader charges (29 atoms, 7×7×7 k-mesh, spin-polarised): 74 s on 16 vCPUs (AMD EPYC)."]}}